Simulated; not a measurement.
{"formula": "Ba4Al5", "space_group": "P6_3/mmc", "property": "thermal expansion", "method": {"name": "the quasi-harmonic approximation to first order (Grüneisen's relation), by finite displacements in r²SCAN", "program": "The DFT code for the forces and stresses, with our own scripts for the phonons and their sums", "known_error": "In our test of r²SCAN on 24 metals, mostly elements, the mean coefficient near 300 K was typically 10% from the measured one, and nine in ten were within 27%, while along an axis r²SCAN and PBEsol differed by up to 7 × 10⁻⁶/K in seven metals, and by 17 in a layered one."}, "notes": ["The phonons are frozen waves at one special wavevector, in a supercell of 36 atoms, with the crystal pulled and pushed by up to 0.8%.", "The modes and the stiffness are kept as at 0 K, so above 300 K a real crystal's coefficient usually rises further than these do.", "The full quasi-harmonic approximation, which lets the crystal soften as it swells, is no surer than the first order. Here the full approximation takes each frequency as a straight line in the strain. In our test on seven cubic crystals, a fifth to a third of its rise over the first-order value came from that simplification.", "In our test, a finer set of wavevectors typically moved the Grüneisen parameter of a group of modes by under 0.1, but by up to 0.4, and its mean frequency by up to 6%.", "The listed modes are at the volume of 0 K, and their Grüneisen parameters are for pressure from all sides. A single mode's is less sure than a group's, above all at a low frequency.", "In a metal the axes are much less sure than their mean.", "Left out are defects, melting and other changes of phase, and any anharmonicity beyond the modes' shift with strain.", "The spins are held in their order of 0 K at every temperature, so the change of volume as that order is lost, as in Invar, is left out too, as is their heat capacity.", "Heat's excitation of an ion's low-lying d or f levels isn't calculated, so where such levels are unequally filled the axes can be far off.", "In our test of r²SCAN on magnetic metals, the mean coefficient was 1% too high for Fe, 18% too high for Co, 19% too low for Ni (against values from memory), and 2.4 times the measured one for Cr, which is near its Néel point.", "A mean coefficient is over the directions, and at one temperature unless a range is named. The bulk moduli are Reuss's bound. Those at 0 and 300 K are the static lattice's at those temperatures' volumes, so they have only the softening that comes from swelling. The modes are grouped by frequency, and their Grüneisen parameters are weighted by heat capacity. Those, the thermal pressures and any compliances are at the volume of 0 K with zero-point motion, and the mean coefficient is the thermal pressure over three times the modulus there."], "caution": "Some of these results are doubtful; see the notes after them.", "structure": {"cell": {"a": 6.097, "c": 17.937}, "sites": [["Ba", "4e", 0, 0, 0.1432], ["Ba", "4f", "1/3", "2/3", 0.0719], ["Al", "4f", "1/3", "2/3", 0.6374], ["Al", "6h", 0.4918, 0.9836, 0.25]], "relaxed_in": "r²SCAN", "starting_structure": "a calculated one from the Materials Project"}, "values": {"mean_linear_expansion_at_300_K_1e-6_per_K": 17.0, "expansion_by_axis_at_300_K_1e-6_per_K": {"a": 19.1, "b": 19.1, "c": 12.9}, "thermal_pressure_by_axis_at_300_K_MPa_per_K": {"a": 1.6, "b": 1.6, "c": 1.3}, "compliances_at_0_K_per_TPa": {"S11 + S12": 15.4, "S13": -4.02, "S33": 20.3}, "mean_linear_expansion_by_temperature_1e-6_per_K": {"100 K": 12.9, "200 K": 16.2, "300 K": 17.0, "400 K": 17.4, "500 K": 17.5, "700 K": 17.6, "1000 K": null, "1300 K": null}, "mean_linear_expansion_from_300_to_1000_K_1e-6_per_K": null, "fully_quasi_harmonic_expansion_at_300_K_1e-6_per_K": 18.4, "mean_gruneisen_parameter_at_300_K": 1.18, "mean_frequency_by_half_of_the_modes_cm-1": {"lower": 74, "upper": 212}, "gruneisen_parameter_by_half_of_the_modes": {"lower": 1.3, "upper": 1.1}, "part_of_mean_expansion_by_half_of_the_modes_1e-6_per_K": {"lower": 9.7, "upper": 7.4}, "thermal_pressure_at_300_K_MPa_per_K": 1.5, "zero_point_swelling_percent_of_volume": 0.52, "volume_at_300_K_Å3_per_atom": 32.62, "density_at_300_K_g_per_cm3": 3.87, "static_bulk_modulus_GPa": 29, "bulk_modulus_at_0_K_GPa": 29, "bulk_modulus_at_300_K_GPa": 27, "heat_capacity_at_constant_pressure_at_300_K_J_per_K_mol_atoms": 24.5, "specific_heat_at_300_K_J_per_g_K": 0.322, "electrons_part_of_heat_capacity_J_per_K_mol_atoms": 0.3, "calculated_wavevectors": [{"at": "M", "modes_as_cm-1_and_gruneisen_parameter": [[44, 1.6], [47, 1.5], [50, 1.0], [52, 1.4], [52, 1.0], [53, 1.6], [58, 1.6], [60, 1.3], [60, 1.2], [62, 0.8], [63, 1.5], [66, 1.6], [72, 0.8], [72, 1.0], [73, 1.3], [74, 0.9], [79, 0.6], [81, 0.5], [85, 0.9], [86, 1.1], [86, 1.3], [86, 0.9], [93, 1.1], [94, 1.1], [106, 3.2], [108, 3.1], [133, 1.6], [135, 1.5], [144, 1.4], [144, 1.3], [155, 1.3], [156, 1.2], [170, 1.48], [171, 1.49], [171, 1.09], [171, 1.09], [182, 0.75], [182, 0.76], [185, 0.98], [186, 0.98], [196, 0.77], [197, 0.78], [243, 0.9], [244, 0.88], [256, 1.01], [257, 1.0], [258, 0.94], [258, 0.93], [263, 0.96], [264, 0.95], [274, 1.22], [276, 1.22], [291, 0.99], [292, 1.0]]}]}, "measured": ["Measured: density 3.88 g/cm³ (single crystal, measured density)."], "ground_state": {"method": "r²SCAN", "program": "dft", "energy_above_hull_meV_per_atom": 0, "magnetic_order": "ferromagnetic", "kind_of_order_is_decided_in_this_method": false}, "notes_on_the_results": {"notes": ["The wavevectors were chosen by the learned potential PET-OMat, which gives 15.6 × 10⁻⁶/K for the mean coefficient at 300 K, on a structure that the potential relaxed and DFT didn't. In our tests such a set typically missed a denser one's mean coefficient by 1%, and one time in ten by 4%, and an axis by three times as much.", "By 1000 K its length along an axis has changed by over 1.7%, beyond which this first-order theory isn't trusted. At face value, and if the crystal stays solid, its mean coefficients in 10⁻⁶/K are 17.7 at 1000 K, 17.7 at 1300 K and an average of 17.5 from 300 to 1000 K, none of which is counted as a result.", "No mode at these wavevectors has a negative Grüneisen parameter.", "In DFT the crystal has no imaginary mode at the wavevectors that were calculated for these numbers, near the volume that zero-point motion gives it. The electrons are smeared by 0.25 eV, which can hide an instability that comes from states near the Fermi level. The crystal is stable throughout the zone in the learned potential PET-OMat, on a structure that the potential relaxed and DFT didn't.", "A separate calculation of its harmonic spectrum, by frozen waves, found no imaginary mode at its own wavevectors.", "The remaining notes are on the crystal's structure and ground state.", "The magnetic order is undecided, since a rougher run with opposed spins, which are slight within the atomic spheres, ended near or below parallel spins and wasn't followed up. DFT often gives a metal weak moments that the real one lacks, so this one's may not be real."]}, "run_times": {"this_property": ["The learned potential PET-OMat, relaxation, and quasi-harmonic phonons in supercells (18-atom unit cell): 3.3 min on 4 vCPUs (AMD EPYC).", "r²SCAN single point, 54 runs (spin-polarised): from 16 s (18 atoms, 108 k-points) to 2.0 min (36 atoms, 24 k-points) on 16 vCPUs (AMD EPYC), summing to 64 min.", "Together these used 17 vCPU-hours."]}}